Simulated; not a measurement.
{"formula": "AgAsS", "space_group": "Pnma", "property": "Bader charges", "method": {"name": "r²SCAN, with Bader's analysis of the density", "program": "our DFT code", "known_error": "In our tests on over 100 crystals, our DFT code's and VASP's mean charges of an element differed by 0.01 e in the median, and by about 0.3 e at most, in perchlorates, where our DFT code's match a calculation with all the electrons."}, "notes": ["A Bader charge is not an oxidation state: in a salt it's usually smaller, and in an alloy it also counts how the atoms share the space.", "Our own script averages the atoms' charges, and gives any maximum of the density on a bond between two like atoms of a non-metal or metalloid to those atoms.", "The remaining notes are on the crystal's structure and ground state.", "r²SCAN puts Cu's and Ag's filled d levels too high, so such a compound's gap is typically 0.6 to 1.1 eV too narrow, and can close."], "values": {"mean_charges_e": {"Ag": 0.38, "As": 0.3, "S": -0.68}, "mean_basin_volumes_Å3": {"Ag": 22.6, "As": 22.7, "S": 24.9}}, "structure": {"cell": {"a": 12.024, "b": 3.862, "c": 6.052}, "sites": [["Ag", "4c", 0.165, 0.25, 0.0661], ["As", "4c", 0.0105, 0.25, 0.3649], ["S", "4c", 0.343, 0.25, 0.2902]], "relaxed_in": "r²SCAN", "starting_structure": "a calculated one from the Materials Project"}, "ground_state": {"method": "r²SCAN", "program": "our DFT code", "energy_above_hull_meV_per_atom": 17, "magnetic_order": "none"}, "run_times": {"this_property": ["Our DFT code, r²SCAN single point with Bader charges (12 atoms, 140 k-points): 15 s on 4 vCPUs (AMD EPYC)."]}}